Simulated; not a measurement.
{"formula": "C24H32CdN4O14S2", "space_group": "P-1", "property": "band gap under pressure", "method": {"name": "r²SCAN+rVV10, from cells of slightly less and more volume with the shape and atoms relaxed, at 0 K", "program": "dft", "known_error": "In our tests of r²SCAN on nine mostly stiff crystals without moments, the gap's dE/d ln V was on average 1.0 eV from the measured one and its dE/dP 7 meV per GPa, though a soft crystal's error per GPa can be many times that."}, "notes": ["The remaining notes are on the crystal's structure and ground state.", "The gap in r²SCAN+rVV10 is typically 20 to 30% too narrow, by our tests."], "values": {"gap_slope_with_pressure_meV_per_GPa": null, "gap_slope_with_log_volume_eV": null, "least_direct_gap_slope_with_log_volume_eV": null, "hydrostatic_bulk_modulus_GPa": null}, "structure": {"cell": {"a": 6.66, "b": 10.318, "c": 11.445, "alpha": 76.49, "beta": 74.61, "gamma": 81.12}, "sites": [["N", "2i", 0.1787, 0.7934, 0.0482], ["N", "2i", 0.4177, 0.3203, 0.2454], ["H", "2i", 0.0654, 0.1031, 0.625], ["H", "2i", 0.0921, 0.3002, 0.8783], ["H", "2i", 0.0677, 0.79, 0.6599], ["H", "2i", 0.085, 0.1379, 0.18], ["H", "2i", 0.0818, 0.483, 0.2043], ["H", "2i", 0.1132, 0.6821, 0.774], ["H", "2i", 0.1313, 0.7053, 0.4757], ["H", "2i", 0.2174, -0.0033, 0.1894], ["H", "2i", 0.2504, 0.9021, 0.4507], ["H", "2i", 0.2862, 0.5558, 0.5587], ["H", "2i", 0.2634, 0.3157, 0.2514], ["H", "2i", 0.2978, 0.9317, 0.5689], ["H", "2i", 0.333, 0.3433, 0.9445], ["H", "2i", 0.466, 0.8703, -0.0184], ["H", "2i", 0.4825, 0.3625, 0.6596], ["H", "2i", 0.5019, 0.2322, 0.2705], ["Cd", "1a", 0, 0, 0], ["C", "2i", -0.003, 0.6878, 0.4476], ["C", "2i", 0.0606, 0.4421, 0.5309], ["C", "2i", 0.0761, 0.6862, 0.1087], ["C", "2i", 0.1137, 0.2023, 0.6102], ["C", "2i", 0.1755, 0.5646, 0.1553], ["C", "2i", 0.2358, 0.4577, 0.5709], ["C", "2i", 0.2872, 0.2207, 0.6482], ["C", "2i", 0.3483, 0.3487, 0.6287], ["C", "2i", 0.3871, 0.7819, 0.0304], ["C", "2i", 0.3921, 0.5527, 0.1378], ["C", "2i", 0.4985, 0.6636, 0.0728], ["C", "2i", 0.4814, 0.5725, 0.8144], ["O", "2i", -0.0013, 0.739, 0.7413], ["O", "2i", 0.145, 0.0639, 0.1353], ["O", "2i", 0.2002, 0.8938, 0.5397], ["O", "2i", 0.3083, 0.0776, 0.8639], ["O", "2i", 0.2899, 0.5701, 0.8316], ["O", "2i", 0.4008, 0.9643, 0.6893], ["O", "2i", 0.3667, 0.8857, 0.29], ["S", "2i", 0.4164, 0.0835, 0.7333]], "relaxed_in": "r²SCAN+rVV10", "starting_structure": "a measured one from the Crystallography Open Database"}, "ground_state": {"method": "r²SCAN+rVV10", "program": "dft", "energy_above_hull_meV_per_atom": 166, "band_gap_eV": 3.11, "magnetic_order": "none"}, "notes_on_the_results": {"notes": ["Under pressure the structure rearranges, with atoms moving by up to 0.14 Å, so the numbers that follow may be far off, and don't count as results. With 2% less and more volume (steps of 0.02 in ln V), and the shape and atoms relaxed, the pressure changes by +0.25 and −0.29 GPa, which is a bulk modulus of 13.6 GPa. Each 1% of volume changes a by 0.37%, b by 0.06% and c by 0.42%, and the angles too. The r²SCAN+rVV10 gap changes by −17 meV when squeezed and by +6 meV when stretched. Those make no single slope. The squeezed side alone gives a dE/d ln V of 0.86 eV and the stretched side 0.28, and neither counts as a result. The least direct gap changes by −11 meV when squeezed and by +3 meV when stretched, so its dE/d ln V is 0.37 eV and its dE/dP is −27.0 meV per GPa.", "The remaining notes are on the crystal's structure and ground state.", "Its volume ends 8% smaller than in the measured structure from which it began. The calculation leaves out thermal and zero-point expansion."]}, "run_times": {"this_property": ["r²SCAN+rVV10 relaxation in a fixed cell, 11 runs (77 atoms, 60 k-points): from 45 s (1 step) to 5.0 min (7 steps) on 16 vCPUs, summing to 34 min.", "r²SCAN+rVV10 single point with band energies, 3 runs (77 atoms, 18 k-points): from 22 s to 27 s (both of those: bands at 38 k-points) on 16 vCPUs, summing to 75 s.", "Together these used 9.5 vCPU-hours."]}}